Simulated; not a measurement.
{"formula": "YRh2Si2", "space_group": "I4/mmm", "property": "core-level shift in X-ray photoemission", "of": {"line": "Y 3d", "reference": "yttrium, in space group 194"}, "method": {"name": "r²SCAN without spin–orbit coupling, with a core electron lifted to the Fermi level on one atom in a supercell of 40 atoms, and the valence electrons relaxed (ΔSCF). Our own script subtracts the reference crystal's result", "program": "VASP 6.6.1", "known_error": "In our tests on 43 lines of metals it missed the measured shifts by 0.3 eV on average, and Pd's and Pt's in intermetallics were about 0.6 too high."}, "notes": ["A positive shift is a higher binding energy than the reference's. The initial-state part is from the level's depth in the ground state, and the screening part is positive where the hole is screened less well than in the reference. Satellites, vibrations and surfaces are left out.", "The level's depth is from the crystal's own cell, and the screening part from two runs of the supercell with the same settings, with the hole and without. There the hole's atom is a species of its own, and the others may have softer PAW files.", "The reference was calculated at its measured structure."], "values": {"binding_energy_from_the_fermi_level_eV": 156.09, "binding_energy_shift_eV": 0.29, "initial_state_part_eV": -0.06, "screening_part_eV": 0.35, "counted_from": "the Fermi level", "reference_counted_from": "the Fermi level"}, "structure": {"cell": {"a": 4.039, "c": 9.96}, "sites": [["Y", "2a", 0, 0, 0], ["Rh", "4d", 0, 0.5, 0.25], ["Si", "4e", 0, 0, 0.3775]], "relaxed_in": "r²SCAN", "starting_structure": "a calculated one from the Materials Project"}, "ground_state": {"method": "r²SCAN", "program": "our DFT code", "energy_above_hull_meV_per_atom": 0, "magnetic_order": "none"}, "run_times": {"this_property": ["VASP, r²SCAN ground state with its core levels, 2 runs: 36 s (5 atoms, 1,125 k-points) and 54 s (2 atoms, 3,888 k-points) on 16 vCPUs.", "VASP, r²SCAN ΔSCF core-level binding energy from a ground state and a core-hole run, 2 runs: 8.4 min (40 atoms, 32 k-points) and 9.4 min (36 atoms, 3×3×3 k-mesh) on 16 vCPUs (AMD EPYC).", "Together these used 5.2 vCPU-hours.", "Its runs, timed or not, include those on its reference."]}}